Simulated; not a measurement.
{"formula": "La3Mg2Co", "space_group": "Cmmm", "property": "relaxed structure and formation energy", "method": {"name": "r²SCAN", "program": "dft", "known_error": "On alloys and other crystals with few anions or none in our tests, it missed measured formation enthalpies by 0.05 eV per atom and volumes by 1.5% on average. Its competing phases and elements may have used any of our builds. Put on one zero, their energies agreed within 0.13 meV per atom in nine of ten, but about one magnetic run in fifty ended in another state."}, "notes": ["A learned potential took the relaxation's first steps, and DFT finished it. No distortion of lower symmetry was looked for, except any that an order of spins or orbitals brings, so the crystal may be unstable against one.", "The hull is built from a list of measured and predicted phases of these elements, in the same method. Most of those were relaxed by a learned potential and then loosely by DFT, which in a few left the potential's cell as it was.", "In our tests the cohesive energies of 22 transition metals missed by 0.4 eV per atom on average, and a compound carries its elements' errors in proportion.", "The states at the Fermi level are averaged over about 0.1 eV.", "A label such as La1 counts that element's sites, in the structure's order.", "The formation energy is relative to double hcp La, hcp Mg and ferromagnetic fcc Co (lower in r²SCAN than its usual form).", "Our list of phases has no other structure of this formula, so none was compared.", "r²SCAN puts the magnetic metals Cr, Fe and Co too low in energy beside many of their compounds, so one that has been made can seem unstable, most of all where that element is among its competing phases. In our tests, the formation energies of CoSb, Co₂P, Zr₂Co, HfCo₂, FeGe, FeSi and Cr₃Si lay about 0.1 to 0.2 eV per atom above measured ones, but those of Pt's alloys with Cr or Fe (CrPt₃, FePt, FePt₃ and Fe₃Pt) lay about as far below."], "structure": {"cell": {"a": 5.396, "b": 17.784, "c": 3.63}, "sites": [["La", "2a", 0, 0, 0], ["La", "4j", 0, 0.3784, 0.5], ["Mg", "4i", 0, 0.2045, 0], ["Co", "2b", 0.5, 0, 0]], "relaxed_in": "r²SCAN", "before_relaxation": {"source": "a calculated one from the Alexandria database", "space_group": "Cmmm", "cell": {"a": 5.435, "b": 17.517, "c": 3.68}, "sites": [["La", "2a", 0, 0, 0], ["La", "4j", 0, 0.3782, 0.5], ["Mg", "4i", 0, 0.2036, 0], ["Co", "2b", 0.5, 0, 0]]}}, "values": {"formation_energy_eV_per_atom": -0.012, "energy_above_hull_meV_per_atom": 95, "cohesive_energy_eV_per_atom": 3.34, "band_gap_eV": 0.0, "states_at_fermi_level_per_eV_per_atom": 0.92, "unenhanced_sommerfeld_coefficient_mJ_per_K2_per_mol_of_atoms": 2.16, "density_g_per_cm3": 5.0, "volume_Å3_per_atom": 29.03, "magnetic_order": "none", "list_of_orders": [{"order": "parallel spins", "energy_meV_per_magnetic_atom": -0.9}, {"order": "spins opposed in all of the Co–Co pairs at 3.63 Å (0.3 μB on Co)", "energy_meV_per_magnetic_atom": -0.7}, {"order": "no moments", "energy_meV_per_magnetic_atom": 0}], "dimensions_of_bonding": 3, "is_polar": false, "nearest_neighbours_Å": {"La–Co": 2.7, "Mg–Mg": 3.15}, "neighbours": {"La1": "2 Co at 2.70 Å (180° apart), 10 La (2 at 3.63 and 8 at 3.91 Å) and 2 Mg at 3.64 Å", "La2": "2 Co at 2.82 Å (80° apart), 6 Mg (4 at 3.57 and 2 at 3.59 Å) and 6 La (2 at 3.63 and 4 at 3.91 Å)", "Mg": "4 Mg (2 at 3.15 and 2 at 3.63 Å, the nearest two 118° apart) and 7 La (4 at 3.57, 2 at 3.59 and 1 at 3.64 Å)", "Co": "6 La (2 at 2.70 and 4 at 2.82 Å) [octahedron, angles 80 to 100°]"}, "shortest_distances_of_other_pairs_Å": {"Co–Co": 3.63}, "lowest_mixture_of_other_formulas": [{"formula": "LaMg", "space_group": "Pm-3m", "share_of_atoms": 0.667, "formation_energy_eV_per_atom": -0.125, "structure_is_from": "the Materials Project"}, {"formula": "LaCo", "space_group": "P6_3/mmc", "share_of_atoms": 0.333, "formation_energy_eV_per_atom": -0.07, "structure_is_from": "our own calculations"}], "energy_above_that_mixture_meV_per_atom": 95}, "notes_on_the_results": {"notes": ["This is the lowest state found from seven collinear starts. The list's distances and energies, per magnetic atom, are from rougher runs with fewer k-points, on the structure relaxed from parallel spins. With the full k-points, and relaxed only where that promised a gain, none of them lies lower. The atoms that count as magnetic here are 1/3 of the La and all of the Co."]}, "run_times": {"relaxation_and_ground_state": ["The learned potential PET-OMat, first guess at the structure, which DFT may not use (6 atoms): 13 s on 4 vCPUs (AMD EPYC).", "r²SCAN single point, 11 runs: from 8 s (6 atoms, 192 k-points, light settings) to 67 s (6 atoms, 480 k-points, spin-polarised) on 4 vCPUs (AMD EPYC), summing to 3.9 min.", "r²SCAN single point, 4 runs (12 atoms, spin-polarised): from 11 s (120 k-points, light settings) to 64 s (240 k-points) on 16 vCPUs (AMD EPYC), summing to 1.9 min.", "r²SCAN relaxation (6 atoms, 240 k-points, 6 steps): 29 s on 4 vCPUs (AMD EPYC).", "r²SCAN single point with band energies (6 atoms, 288 k-points, bands at 215 k-points): 12 s on 16 vCPUs (AMD EPYC).", "Together these used 52 vCPU-minutes."]}}